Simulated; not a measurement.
{"series": "O going under CoAl(110)", "what_changes": "the coverage", "about": "These values are gathered from the members' own records, and the series may have further members that aren't given here. A pair of members is compared in the methods that have both. The methods disagree on it if two put it in opposite orders, each by more than any stated margin, and it's otherwise too close to tell if one is within that margin. Signs are counted likewise. A percentage is null where the mean size is within the margin. Agreement between methods doesn't show that they're right.", "quantities": [{"quantity": "the shallow state's energy over that on the face, in eV", "methods_and_checks": ["Plane-wave PAW DFT in VASP 6.6.1, with its usual datasets at 450 eV. rev-vdW-DF2 made the structures, from the proposals of the learned potential PET-MAD. RPBE, BEEF-vdW and r²SCAN+rVV10 are single points on those, with all lengths scaled to each one's own lattice. The face is an ideal one, in a small cell with no other defect, and energies are electronic unless they say otherwise. The shallow zone is the first 2 to 3 Å under the face, and the deep one the next as many. The values are for one atom going under, while any others stay on the face. Our check against measurements, mostly quoted ones, had only lone atoms in pure metals, with no halogen and only two on a lattice site. It added the interstitials' zero-point energies. For the deepest H's energy against the enthalpy of solution in the bulk, in 14 cases (H), rev-vdW-DF2 was off by a mean 0.11 eV (24% of their mean size), and by 21% in the changes between them, which met our mark. The first figure is 42% in RPBE, 52% in BEEF-vdW and 23% in r²SCAN+rVV10. For the face's state against the deepest, beside the enthalpy of segregation, in 15 cases (C, S, Si and H), rev-vdW-DF2 was off by a mean 0.29 eV (23% of their mean size), and by 56% in the changes between them, which missed our mark. The first figure is 25% in RPBE, 25% in BEEF-vdW and 30% in r²SCAN+rVV10. Those on a lattice site were off by 0.70 eV (50%) and 0.75 eV (79%), against measurements that we had marked beforehand as weak. For the barriers against measured ones, most of which are of diffusion in the bulk and were set beside the inner hop's, in 15 cases (C, H, N and O), rev-vdW-DF2 was off by a mean 0.24 eV (18% of their mean size), and by 34% in the changes between them, which missed our mark. The first figure is 17% in RPBE, 19% in BEEF-vdW and 19% in r²SCAN+rVV10."], "members": [{"member": "1.5 on each nm²", "rev-vdW-DF2": 2.01, "RPBE": 2.3, "BEEF-vdW": 2.27, "r²SCAN+rVV10": 2.3}, {"member": "4.4 on each nm²", "note": "The deep state is 0.03 eV lower with spin in rev-vdW-DF2, with a moment of 2.6 μB. Every method's energy includes that gain, and the structure wasn't relaxed with it. The top before the shallow state isn't on PET-MAD's lowest route, which gave none in DFT, so it may be too high. Its highest saddle lay under one of the two states.", "rev-vdW-DF2": 1.64, "RPBE": 1.87, "BEEF-vdW": 1.78, "r²SCAN+rVV10": 1.73}, {"member": "10.3 on each nm²", "note": "The state on the face is 0.03 eV lower with spin in rev-vdW-DF2, with a moment of 2.9 μB. Every method's energy includes that gain, and the structure wasn't relaxed with it. The shallow state is 0.02 eV lower with spin in rev-vdW-DF2, with a moment of 3.0 μB. Every method's energy includes that gain, and the structure wasn't relaxed with it. The shallow state isn't the lowest that was found. A structure with a further guest on another site lies 0.39 eV lower, in rev-vdW-DF2 on the structures' mesh, and such structures weren't sought for themselves. The deep state is 0.04 eV lower with spin in rev-vdW-DF2, with a moment of 3.8 μB. Every method's energy includes that gain, and the structure wasn't relaxed with it. The top before the shallow state is 0.03 eV lower with spin in rev-vdW-DF2, with a moment of 3.3 μB. Every method's energy includes that gain, and the structure wasn't relaxed with it.", "rev-vdW-DF2": 0.93, "RPBE": 1.24, "BEEF-vdW": 1.09, "r²SCAN+rVV10": 1.12}], "agreement": {"margin": 0.05, "all methods": {"on_each_member's_sign": {"agree": 3, "disagree": 0}, "on_each_pair's_order": {"agree": 3, "disagree": 0}}, "RPBE against rev-vdW-DF2": {"on_each_member's_sign": {"agree": 3, "disagree": 0}, "on_each_pair's_order": {"agree": 3, "disagree": 0}, "mean_difference": 0.277, "mean_absolute_difference_as_percent_of_the_mean_size": 18.1, "mean_absolute_difference_in_changes_between_members_as_percent_of_their_mean_size": 7.4}, "BEEF-vdW against rev-vdW-DF2": {"on_each_member's_sign": {"agree": 3, "disagree": 0}, "on_each_pair's_order": {"agree": 3, "disagree": 0}, "mean_difference": 0.187, "mean_absolute_difference_as_percent_of_the_mean_size": 12.2, "mean_absolute_difference_in_changes_between_members_as_percent_of_their_mean_size": 11.1}, "r²SCAN+rVV10 against rev-vdW-DF2": {"on_each_member's_sign": {"agree": 3, "disagree": 0}, "on_each_pair's_order": {"agree": 3, "disagree": 0}, "mean_difference": 0.19, "mean_absolute_difference_as_percent_of_the_mean_size": 12.4, "mean_absolute_difference_in_changes_between_members_as_percent_of_their_mean_size": 18.5}}}, {"quantity": "the deep state's energy over that on the face, in eV", "methods_and_checks": ["Plane-wave PAW DFT in VASP 6.6.1, with its usual datasets at 450 eV. rev-vdW-DF2 made the structures, from the proposals of the learned potential PET-MAD. RPBE, BEEF-vdW and r²SCAN+rVV10 are single points on those, with all lengths scaled to each one's own lattice. The face is an ideal one, in a small cell with no other defect, and energies are electronic unless they say otherwise. The shallow zone is the first 2 to 3 Å under the face, and the deep one the next as many. The values are for one atom going under, while any others stay on the face. Our check against measurements, mostly quoted ones, had only lone atoms in pure metals, with no halogen and only two on a lattice site. It added the interstitials' zero-point energies. For the deepest H's energy against the enthalpy of solution in the bulk, in 14 cases (H), rev-vdW-DF2 was off by a mean 0.11 eV (24% of their mean size), and by 21% in the changes between them, which met our mark. The first figure is 42% in RPBE, 52% in BEEF-vdW and 23% in r²SCAN+rVV10. For the face's state against the deepest, beside the enthalpy of segregation, in 15 cases (C, S, Si and H), rev-vdW-DF2 was off by a mean 0.29 eV (23% of their mean size), and by 56% in the changes between them, which missed our mark. The first figure is 25% in RPBE, 25% in BEEF-vdW and 30% in r²SCAN+rVV10. Those on a lattice site were off by 0.70 eV (50%) and 0.75 eV (79%), against measurements that we had marked beforehand as weak. For the barriers against measured ones, most of which are of diffusion in the bulk and were set beside the inner hop's, in 15 cases (C, H, N and O), rev-vdW-DF2 was off by a mean 0.24 eV (18% of their mean size), and by 34% in the changes between them, which missed our mark. The first figure is 17% in RPBE, 19% in BEEF-vdW and 19% in r²SCAN+rVV10."], "members": [{"member": "1.5 on each nm²", "rev-vdW-DF2": 2.74, "RPBE": 2.96, "BEEF-vdW": 3.01, "r²SCAN+rVV10": 3.12}, {"member": "4.4 on each nm²", "note": "The deep state is 0.03 eV lower with spin in rev-vdW-DF2, with a moment of 2.6 μB. Every method's energy includes that gain, and the structure wasn't relaxed with it. The top before the shallow state isn't on PET-MAD's lowest route, which gave none in DFT, so it may be too high. Its highest saddle lay under one of the two states.", "rev-vdW-DF2": 2.97, "RPBE": 3.15, "BEEF-vdW": 3.19, "r²SCAN+rVV10": 3.43}, {"member": "10.3 on each nm²", "note": "The state on the face is 0.03 eV lower with spin in rev-vdW-DF2, with a moment of 2.9 μB. Every method's energy includes that gain, and the structure wasn't relaxed with it. The shallow state is 0.02 eV lower with spin in rev-vdW-DF2, with a moment of 3.0 μB. Every method's energy includes that gain, and the structure wasn't relaxed with it. The shallow state isn't the lowest that was found. A structure with a further guest on another site lies 0.39 eV lower, in rev-vdW-DF2 on the structures' mesh, and such structures weren't sought for themselves. The deep state is 0.04 eV lower with spin in rev-vdW-DF2, with a moment of 3.8 μB. Every method's energy includes that gain, and the structure wasn't relaxed with it. The top before the shallow state is 0.03 eV lower with spin in rev-vdW-DF2, with a moment of 3.3 μB. Every method's energy includes that gain, and the structure wasn't relaxed with it.", "rev-vdW-DF2": 2.35, "RPBE": 2.6, "BEEF-vdW": 2.63, "r²SCAN+rVV10": 2.94}], "agreement": {"margin": 0.05, "all methods": {"on_each_member's_sign": {"agree": 3, "disagree": 0}, "on_each_pair's_order": {"agree": 3, "disagree": 0}}, "RPBE against rev-vdW-DF2": {"on_each_member's_sign": {"agree": 3, "disagree": 0}, "on_each_pair's_order": {"agree": 3, "disagree": 0}, "mean_difference": 0.217, "mean_absolute_difference_as_percent_of_the_mean_size": 8.1, "mean_absolute_difference_in_changes_between_members_as_percent_of_their_mean_size": 11.3}, "BEEF-vdW against rev-vdW-DF2": {"on_each_member's_sign": {"agree": 3, "disagree": 0}, "on_each_pair's_order": {"agree": 3, "disagree": 0}, "mean_difference": 0.257, "mean_absolute_difference_as_percent_of_the_mean_size": 9.6, "mean_absolute_difference_in_changes_between_members_as_percent_of_their_mean_size": 9.7}, "r²SCAN+rVV10 against rev-vdW-DF2": {"on_each_member's_sign": {"agree": 3, "disagree": 0}, "on_each_pair's_order": {"agree": 3, "disagree": 0}, "mean_difference": 0.477, "mean_absolute_difference_as_percent_of_the_mean_size": 17.7, "mean_absolute_difference_in_changes_between_members_as_percent_of_their_mean_size": 33.9}}}, {"quantity": "the barrier from the shallow state to the deep state, in eV", "methods_and_checks": ["Plane-wave PAW DFT in VASP 6.6.1, with its usual datasets at 450 eV. rev-vdW-DF2 made the structures, from the proposals of the learned potential PET-MAD. RPBE, BEEF-vdW and r²SCAN+rVV10 are single points on those, with all lengths scaled to each one's own lattice. The face is an ideal one, in a small cell with no other defect, and energies are electronic unless they say otherwise. The shallow zone is the first 2 to 3 Å under the face, and the deep one the next as many. The values are for one atom going under, while any others stay on the face. Our check against measurements, mostly quoted ones, had only lone atoms in pure metals, with no halogen and only two on a lattice site. It added the interstitials' zero-point energies. For the deepest H's energy against the enthalpy of solution in the bulk, in 14 cases (H), rev-vdW-DF2 was off by a mean 0.11 eV (24% of their mean size), and by 21% in the changes between them, which met our mark. The first figure is 42% in RPBE, 52% in BEEF-vdW and 23% in r²SCAN+rVV10. For the face's state against the deepest, beside the enthalpy of segregation, in 15 cases (C, S, Si and H), rev-vdW-DF2 was off by a mean 0.29 eV (23% of their mean size), and by 56% in the changes between them, which missed our mark. The first figure is 25% in RPBE, 25% in BEEF-vdW and 30% in r²SCAN+rVV10. Those on a lattice site were off by 0.70 eV (50%) and 0.75 eV (79%), against measurements that we had marked beforehand as weak. For the barriers against measured ones, most of which are of diffusion in the bulk and were set beside the inner hop's, in 15 cases (C, H, N and O), rev-vdW-DF2 was off by a mean 0.24 eV (18% of their mean size), and by 34% in the changes between them, which missed our mark. The first figure is 17% in RPBE, 19% in BEEF-vdW and 19% in r²SCAN+rVV10."], "members": [{"member": "1.5 on each nm²", "rev-vdW-DF2": 0.75, "RPBE": 0.67, "BEEF-vdW": 0.76, "r²SCAN+rVV10": 0.82}, {"member": "10.3 on each nm²", "note": "The state on the face is 0.03 eV lower with spin in rev-vdW-DF2, with a moment of 2.9 μB. Every method's energy includes that gain, and the structure wasn't relaxed with it. The shallow state is 0.02 eV lower with spin in rev-vdW-DF2, with a moment of 3.0 μB. Every method's energy includes that gain, and the structure wasn't relaxed with it. The shallow state isn't the lowest that was found. A structure with a further guest on another site lies 0.39 eV lower, in rev-vdW-DF2 on the structures' mesh, and such structures weren't sought for themselves. The deep state is 0.04 eV lower with spin in rev-vdW-DF2, with a moment of 3.8 μB. Every method's energy includes that gain, and the structure wasn't relaxed with it. The top before the shallow state is 0.03 eV lower with spin in rev-vdW-DF2, with a moment of 3.3 μB. Every method's energy includes that gain, and the structure wasn't relaxed with it.", "rev-vdW-DF2": 1.56, "RPBE": 1.49, "BEEF-vdW": 1.67, "r²SCAN+rVV10": 1.9}], "agreement": {"margin": 0.05, "all methods": {"on_each_member's_sign": {"agree": 2, "disagree": 0}, "on_each_pair's_order": {"agree": 1, "disagree": 0}}, "RPBE against rev-vdW-DF2": {"on_each_member's_sign": {"agree": 2, "disagree": 0}, "on_each_pair's_order": {"agree": 1, "disagree": 0}, "mean_difference": -0.075, "mean_absolute_difference_as_percent_of_the_mean_size": 6.5, "mean_absolute_difference_in_changes_between_members_as_percent_of_their_mean_size": 1.2}, "BEEF-vdW against rev-vdW-DF2": {"on_each_member's_sign": {"agree": 2, "disagree": 0}, "on_each_pair's_order": {"agree": 1, "disagree": 0}, "mean_difference": 0.06, "mean_absolute_difference_as_percent_of_the_mean_size": 5.2, "mean_absolute_difference_in_changes_between_members_as_percent_of_their_mean_size": 12.3}, "r²SCAN+rVV10 against rev-vdW-DF2": {"on_each_member's_sign": {"agree": 2, "disagree": 0}, "on_each_pair's_order": {"agree": 1, "disagree": 0}, "mean_difference": 0.205, "mean_absolute_difference_as_percent_of_the_mean_size": 17.7, "mean_absolute_difference_in_changes_between_members_as_percent_of_their_mean_size": 33.3}}}, {"quantity": "the barrier from the face to the shallow state, in eV", "methods_and_checks": ["Plane-wave PAW DFT in VASP 6.6.1, with its usual datasets at 450 eV. rev-vdW-DF2 made the structures, from the proposals of the learned potential PET-MAD. RPBE, BEEF-vdW and r²SCAN+rVV10 are single points on those, with all lengths scaled to each one's own lattice. The face is an ideal one, in a small cell with no other defect, and energies are electronic unless they say otherwise. The shallow zone is the first 2 to 3 Å under the face, and the deep one the next as many. The values are for one atom going under, while any others stay on the face. Our check against measurements, mostly quoted ones, had only lone atoms in pure metals, with no halogen and only two on a lattice site. It added the interstitials' zero-point energies. For the deepest H's energy against the enthalpy of solution in the bulk, in 14 cases (H), rev-vdW-DF2 was off by a mean 0.11 eV (24% of their mean size), and by 21% in the changes between them, which met our mark. The first figure is 42% in RPBE, 52% in BEEF-vdW and 23% in r²SCAN+rVV10. For the face's state against the deepest, beside the enthalpy of segregation, in 15 cases (C, S, Si and H), rev-vdW-DF2 was off by a mean 0.29 eV (23% of their mean size), and by 56% in the changes between them, which missed our mark. The first figure is 25% in RPBE, 25% in BEEF-vdW and 30% in r²SCAN+rVV10. Those on a lattice site were off by 0.70 eV (50%) and 0.75 eV (79%), against measurements that we had marked beforehand as weak. For the barriers against measured ones, most of which are of diffusion in the bulk and were set beside the inner hop's, in 15 cases (C, H, N and O), rev-vdW-DF2 was off by a mean 0.24 eV (18% of their mean size), and by 34% in the changes between them, which missed our mark. The first figure is 17% in RPBE, 19% in BEEF-vdW and 19% in r²SCAN+rVV10."], "members": [{"member": "4.4 on each nm²", "note": "The deep state is 0.03 eV lower with spin in rev-vdW-DF2, with a moment of 2.6 μB. Every method's energy includes that gain, and the structure wasn't relaxed with it. The top before the shallow state isn't on PET-MAD's lowest route, which gave none in DFT, so it may be too high. Its highest saddle lay under one of the two states.", "rev-vdW-DF2": 2.19, "RPBE": 2.36, "BEEF-vdW": 2.32, "r²SCAN+rVV10": 2.41}, {"member": "10.3 on each nm²", "note": "The state on the face is 0.03 eV lower with spin in rev-vdW-DF2, with a moment of 2.9 μB. Every method's energy includes that gain, and the structure wasn't relaxed with it. The shallow state is 0.02 eV lower with spin in rev-vdW-DF2, with a moment of 3.0 μB. Every method's energy includes that gain, and the structure wasn't relaxed with it. The shallow state isn't the lowest that was found. A structure with a further guest on another site lies 0.39 eV lower, in rev-vdW-DF2 on the structures' mesh, and such structures weren't sought for themselves. The deep state is 0.04 eV lower with spin in rev-vdW-DF2, with a moment of 3.8 μB. Every method's energy includes that gain, and the structure wasn't relaxed with it. The top before the shallow state is 0.03 eV lower with spin in rev-vdW-DF2, with a moment of 3.3 μB. Every method's energy includes that gain, and the structure wasn't relaxed with it.", "rev-vdW-DF2": 1.47, "RPBE": 1.71, "BEEF-vdW": 1.57, "r²SCAN+rVV10": 1.69}], "agreement": {"margin": 0.05, "all methods": {"on_each_member's_sign": {"agree": 2, "disagree": 0}, "on_each_pair's_order": {"agree": 1, "disagree": 0}}, "RPBE against rev-vdW-DF2": {"on_each_member's_sign": {"agree": 2, "disagree": 0}, "on_each_pair's_order": {"agree": 1, "disagree": 0}, "mean_difference": 0.205, "mean_absolute_difference_as_percent_of_the_mean_size": 11.2, "mean_absolute_difference_in_changes_between_members_as_percent_of_their_mean_size": 9.7}, "BEEF-vdW against rev-vdW-DF2": {"on_each_member's_sign": {"agree": 2, "disagree": 0}, "on_each_pair's_order": {"agree": 1, "disagree": 0}, "mean_difference": 0.115, "mean_absolute_difference_as_percent_of_the_mean_size": 6.3, "mean_absolute_difference_in_changes_between_members_as_percent_of_their_mean_size": 4.2}, "r²SCAN+rVV10 against rev-vdW-DF2": {"on_each_member's_sign": {"agree": 2, "disagree": 0}, "on_each_pair's_order": {"agree": 1, "disagree": 0}, "mean_difference": 0.22, "mean_absolute_difference_as_percent_of_the_mean_size": 12.0, "mean_absolute_difference_in_changes_between_members_as_percent_of_their_mean_size": 0.0}}}]}